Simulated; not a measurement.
{"formula": "K2TiSeS2", "space_group": "Cmcm", "property": "effective masses", "method": {"name": "r²SCAN+rVV10 without spin–orbit coupling or phonons, as the bare bands' conductivity masses, averaged over each edge's carriers at 300 K", "program": "The DFT code and BoltzTraP2 26.3.1", "known_error": "In our tests against HSE06 with spin–orbit coupling, r²SCAN's mean masses were 8% off for the electrons of 12 semiconductors and 13% off for the holes of nine, which were mostly too light."}, "notes": ["A carrier's mass is the harmonic mean over directions.", "The distance to the next band is the least at one k-point, among the states within 0.1 eV of the edge.", "Coordinates of k are in the reciprocal axes of the conventional cell.", "The remaining notes are on the crystal's structure and ground state.", "The gap in r²SCAN+rVV10 is typically 20 to 30% too narrow, by our tests."], "values": {"electron_mass_mₑ": 0.99, "electron_masses_by_direction_mₑ": {"along c": 0.35, "along a": 7.8, "along b": 17}, "electron_density_of_states_mass_mₑ": 2.5, "effective_density_of_conduction_states_at_300_K_per_cm3": 1e+20, "conduction_bottom_at": "zone-boundary point k = (1, 0, 0)", "distance_to_the_next_conduction_band_eV": 0.7, "hole_mass_mₑ": 0.76, "hole_masses_by_direction_mₑ": {"along c": 0.45, "along b": 0.61, "along a": 10}, "hole_density_of_states_mass_mₑ": 1.3, "effective_density_of_valence_states_at_300_K_per_cm3": 3.5e+19, "valence_top_at": "zone-boundary point k = (1, 0, 0)", "distance_to_the_next_valence_band_eV": 0.21}, "structure": {"cell": {"a": 11.48, "b": 8.625, "c": 6.467}, "sites": [["K", "8g", 0.1609, 0.1747, 0.25], ["Ti", "4c", 0, 0.58, 0.25], ["Se", "4c", 0, 0.8517, 0.25], ["S", "8e", 0.3589, 0, 0]], "relaxed_in": "r²SCAN+rVV10", "starting_structure": "a calculated one from the Open Quantum Materials Database"}, "ground_state": {"method": "r²SCAN+rVV10", "program": "dft", "energy_above_hull_meV_per_atom": 0, "magnetic_order": "none"}, "notes_on_the_results": {"notes": ["The remaining notes are on the crystal's structure and ground state.", "The crystal's relaxation began in space group C2/c with 12 atoms in the primitive cell, and ended within 0.03 Å of the higher symmetry of space group Cmcm."]}, "run_times": {"this_property": ["r²SCAN+rVV10 single point with band energies, 6 runs (12 atoms, 30 k-points): from 7 s (bands at 55 k-points) to 40 s (bands at 263 k-points) on 16 vCPUs, summing to 2.0 min.", "BoltzTraP2, band interpolation and Boltzmann transport (12 atoms, 5 bands, 739 irreducible k-points): 27 s on 4 vCPUs (AMD EPYC).", "Together these used 35 vCPU-minutes."]}}